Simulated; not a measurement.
{"formula": "La2Ni3IrSn4", "space_group": "P-4m2", "property": "electric field gradients and quadrupole couplings", "method": {"name": "r²SCAN", "program": "our DFT code", "known_error": "These runs use our DFT code's usual PAW data, as the ground state did."}, "notes": ["The gradients are for atoms at rest. Vzz is the tensor's principal value of largest size. A coupling is the size of eQVzz/h, for the isotope's tabulated quadrupole moment Q (Stone, IAEA, INDC(NDS)-0833, 2021). A site's number counts its element's sites in the structure's order.", "Spin–orbit coupling is left out, which can move the gradients at and beside Ir and Sn. In our tests it moved some heavy elements' by next to nothing, and Bi's in Bi₂Se₃ by over half.", "The gradients are those of the magnetic state, whose order, uneven filling of the orbitals or slight distortion can give a site a gradient or an asymmetry that the structure's symmetry forbids. Where it makes a site's atoms differ, the largest is given. An NQR line leaves out the hyperfine field of that order, which would split it.", "The remaining notes are on the crystal's structure and ground state.", "r²SCAN can give a metal moments that are too large, or that the real one lacks, and can choose the wrong order."], "values": {"sites": {"La": {"Vzz_1e21_V_per_m2": -2.58, "asymmetry": 0.48, "isotope": "139La", "quadrupole_coupling_size_MHz": 12.8, "highest_NQR_line_MHz": 2.68}, "Ni1": {"Vzz_1e21_V_per_m2": -5.76, "asymmetry": 0.0, "isotope": "61Ni", "quadrupole_coupling_size_MHz": 22.6, "highest_NQR_line_MHz": 11.3}, "Ni2": {"Vzz_1e21_V_per_m2": -1.54, "asymmetry": 0.15, "isotope": "61Ni", "quadrupole_coupling_size_MHz": 6.03, "highest_NQR_line_MHz": 3.03}, "Ir": {"Vzz_1e21_V_per_m2": -9.95, "asymmetry": 0.0, "Vzz_axis": "along c", "isotope": "191Ir", "quadrupole_coupling_size_MHz": 196, "highest_NQR_line_MHz": 98.1}, "Sn1": {"Vzz_1e21_V_per_m2": -13.2, "asymmetry": 0.0}, "Sn2": {"Vzz_1e21_V_per_m2": -13.5, "asymmetry": 0.0}, "Sn3": {"Vzz_1e21_V_per_m2": 5.32, "asymmetry": 0.37}}}, "structure": {"cell": {"a": 4.46, "c": 10.409}, "sites": [["La", "2g", 0, 0.5, 0.2441], ["Ni", "1a", 0, 0, 0], ["Ni", "2g", 0, 0.5, 0.6236], ["Ir", "1b", 0.5, 0.5, 0], ["Sn", "1c", 0.5, 0.5, 0.5], ["Sn", "1d", 0, 0, 0.5], ["Sn", "2g", 0, 0.5, 0.866]], "relaxed_in": "r²SCAN", "starting_structure": "a calculated one from the Alexandria database"}, "ground_state": {"method": "r²SCAN", "program": "our DFT code", "energy_above_hull_meV_per_atom": 19, "magnetic_order": "ferromagnetic"}, "notes_on_the_results": {"notes": ["By Löwdin's projections in our DFT code, Ir's d orbitals hold 8.18 electrons, and dxy + dx²−y² − (dxz + dyz)/2 − dz² is −0.12, with z along the axis of Vzz. These counts move charge from anions to cations, so they compare only between sites with like neighbours, and to about 0.03 electron. A positive imbalance makes Vzz more positive, but uneven p orbitals, which aren't counted, often outweigh it.", "The gradient at Ir is less sure than the known error says.", "The gradient at Ni1 and Ni2 is less sure than the known error says. In our repeats of gradients over 0.3 × 10²¹ V/m² that passed our other checks, our DFT code's and VASP's sizes differed by over a quarter at 17 of 48 sites of Ni, against 4% of the sites of most other elements.", "At La, Ni1, Ni2, Sn1, Sn2 and Sn3, a coarser mesh of k-points may change the gradient by up to a quarter, or by 0.04 × 10²¹ V/m² where it is small."]}, "run_times": {"this_property": ["Our DFT code, r²SCAN single point with electric field gradients (10 atoms, 1,960 k-points, spin-polarised): 1.8 min on 16 vCPUs (Intel Xeon).", "Our DFT code, r²SCAN single point with electric field gradients on a coarser k-mesh as a check (10 atoms, 968 k-points, spin-polarised): 7.2 min on 4 vCPUs (Intel Xeon).", "Our DFT code, r²SCAN single point (10 atoms, 486 k-points, spin-polarised): 66 s on 16 vCPUs (AMD EPYC).", "Together these used 76 vCPU-minutes."]}}